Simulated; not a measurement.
{"formula": "N2O3", "space_group": "P2_12_12_1", "property": "relaxed structure and formation energy", "method": {"name": "r²SCAN+rVV10", "program": "dft", "known_error": "On crystals of molecules or chains in our tests, it missed measured formation enthalpies by 0.07 eV per atom and volumes by 3% on average."}, "notes": ["The hull is built from a list of measured and predicted phases of these elements, in the same method. Most of those were relaxed by a learned potential and then loosely by DFT, which in a few left the potential's cell as it was.", "The cohesive energy is relative to free atoms, and not to free molecules.", "A label such as N1 counts that element's sites, in the structure's order.", "The formation energy is relative to N₂ molecules and O₂ molecules."], "caution": "Some of these results are doubtful; see the notes after them.", "values": {"formation_energy_eV_per_atom": -0.046, "energy_above_hull_meV_per_atom": 168, "cohesive_energy_eV_per_atom": 3.67, "band_gap_eV": 1.43, "gap_is_direct": false, "least_direct_gap_eV": 1.49, "density_g_per_cm3": 1.91, "volume_Å3_per_atom": 13.18, "magnetic_order": "none", "dimensions_of_bonding": 0, "is_polar": false, "nearest_neighbours_Å": {"N–O": 1.12}, "neighbours": {"N1": "1 O at 1.12 Å", "N2": "2 O at 1.21 Å (128° apart)", "O1": "1 N at 1.21 Å", "O2": "1 N at 1.21 Å", "O3": "1 N at 1.12 Å"}, "lowest_mixture_of_other_formulas": [{"formula": "N2O4", "space_group": "Im-3", "share_of_atoms": 0.9, "formation_energy_eV_per_atom": -0.233, "structure_is_from": "the Materials Project"}, {"formula": "N2", "space_group": "P4_2/mnm", "share_of_atoms": 0.1, "formation_energy_eV_per_atom": -0.047, "structure_is_from": "the Materials Project"}], "energy_above_that_mixture_meV_per_atom": 168}, "measured": ["Measured on N2O3 (solid): density 1.694 g/cm³ (158 K).", "Measured on N2O3 (solid): density 1.782 g/cm³ (78 K).", "Measured: volume 14.18 Å³/atom (diffraction)."], "structure": {"cell": {"a": 5.014, "b": 6.192, "c": 8.493}, "sites": [["N", "4a", 0.0824, 0.006, 0.3463], ["N", "4a", 0.0829, 0.8505, 0.877], ["O", "4a", 0.0236, 0.4066, 0.5022], ["O", "4a", 0.0052, 0.72, 0.7819], ["O", "4a", 0.0646, 0.8911, 0.4482]], "relaxed_in": "r²SCAN+rVV10", "before_relaxation": {"source": "a calculated one from the Materials Project", "space_group": "P2_12_12_1", "cell": {"a": 5.208, "b": 6.61, "c": 8.777}, "sites": [["N", "4a", 0.072, 0.0014, 0.344], ["N", "4a", 0.0987, 0.8588, 0.874], ["O", "4a", 0.0076, 0.4135, 0.5086], ["O", "4a", 0.0263, 0.7338, 0.7807], ["O", "4a", 0.0558, 0.8883, 0.4431]]}}, "notes_on_the_results": {"notes": ["DFT reaches this structure both by itself and after a learned potential has taken the relaxation's first steps. No distortion of lower symmetry was looked for, except any that an order of spins or orbitals brings, so the crystal may be unstable against one.", "The strongest bonds, judged by their lengths, form separate NO₂ and NO groups, and the shortest contact between those is N–N at 1.92 Å.", "Learned potentials relaxed some other structures of this formula and put them higher, and DFT didn't calculate them, so one may still be lower.", "No moments survive from a start with parallel spins.", "The band gap is indirect, from a point near k = (0, 0.33, 0) to Γ. The least direct gap lies at a point near k = (0, 0.25, 0). Here k is in the reciprocal axes of the conventional cell.", "In our tests on crystals of molecules, so narrow a gap in r²SCAN+rVV10 was typically 25 to 40% narrower than HSE06's, which may itself be too narrow."]}, "run_times": {"relaxation_and_ground_state": ["r²SCAN+rVV10 single point, 2 runs (20 atoms, 36 k-points, spin-polarised): 2.2 to 2.4 min each on 4 vCPUs (Intel Xeon).", "r²SCAN+rVV10 relaxation, 4 runs (20 atoms): from 15 s (36 k-points, 2 steps) to 1.8 min (36 k-points, 22 steps) on 16 vCPUs, summing to 3.1 min.", "r²SCAN+rVV10 relaxation (20 atoms, 24 k-points, 6 steps): 97 s on 4 vCPUs (AMD EPYC).", "r²SCAN+rVV10 single point with band energies, 2 runs (20 atoms, 36 k-points): 6 s (bands at 23 k-points) and 17 s (bands at 78 k-points) on 16 vCPUs.", "Together these used 81 vCPU-minutes."]}}